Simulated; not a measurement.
{"formula": "AuGaCl5", "space_group": "C2/c", "property": "Mössbauer parameters", "of": {"nucleus": "197Au"}, "method": {"name": "r²SCAN+rVV10", "program": "dft", "known_error": "Those of linear gold(I) were 11 to 38% too small, and those of square-planar gold(III) up to 1.9 mm/s off, most of all where the measured one is near zero."}, "notes": ["Spin–orbit coupling is left out, which can move the gradients at and beside Au. In our tests it moved some heavy elements' by next to nothing, and Bi's in Bi₂Se₃ by over half.", "Where the asymmetry is near 1, the signs and Vzz's axis say little.", "The line was fitted to shifts from −1.47 to +2.45 mm/s, so one outside that range may be further off."], "caution": "The crystal's structure or ground state is in some doubt; see the notes after the results.", "structure": {"cell": {"a": 8.95, "b": 9.998, "c": 9.004, "beta": 113.62}, "sites": [["Au", "4c", 0.25, 0.25, 0], ["Ga", "4e", 0, 0.1914, 0.25], ["Cl", "4e", 0, 0.7204, 0.25], ["Cl", "8f", 0.1161, 0.3495, 0.1494], ["Cl", "8f", 0.1674, 0.0798, 0.448]], "relaxed_in": "r²SCAN+rVV10", "starting_structure": "a calculated one from the Alexandria database"}, "values": {"sites": {"Au": {"isomer_shift_mm_per_s": null, "quadrupole_splitting_mm_per_s": 1.39, "Vzz_1e21_V_per_m2": 11.6, "asymmetry": 0.92, "Vzz_axis": "at 89° to its shortest bond (to Cl)"}}}, "ground_state": {"method": "r²SCAN+rVV10", "program": "dft", "energy_above_hull_meV_per_atom": 35, "magnetic_order": "none"}, "notes_on_the_results": {"notes": ["The parameters are for atoms at rest. Velocities are for the γ ray of 77.3 keV. The splitting has the sign of eQVzz, for the ground level's tabulated quadrupole moment Q of +547 mb (Stone, IAEA, INDC(NDS)-0833, 2021).", "At Au the isomer shift comes out as −1.91 mm/s.", "By Löwdin's projections in the DFT code, Au's d orbitals hold 9.47 electrons, and dxy + dx²−y² − (dxz + dyz)/2 − dz² is −0.26, with z along the axis of Vzz. These counts move charge from anions to cations, so they compare only between sites with like neighbours, and to about 0.03 electron. A positive imbalance makes Vzz more positive, but uneven p orbitals, which aren't counted, often outweigh it.", "The isomer shift is against a source in Pt, from the density at the nucleus by a straight line that is fitted to the measured shifts of 12 sites. It misses those by nearly a fifth of their range, so the shift isn't given as a value.", "The remaining notes are on the crystal's structure and ground state.", "The ground state's bands, in r²SCAN+rVV10, touch or overlap only slightly, and that functional can close a real gap."]}, "run_times": {"this_property": ["r²SCAN+rVV10 single point with electric field gradients (14 atoms, 600 k-points): 89 s on 4 vCPUs (Intel Xeon).", "r²SCAN+rVV10 single point with electric field gradients on a coarser k-mesh as a check (14 atoms, 240 k-points): 49 s on 4 vCPUs (Intel Xeon).", "r²SCAN+rVV10 single point (14 atoms, 240 k-points): 27 s on 16 vCPUs (Intel Xeon).", "Together these used 16 vCPU-minutes."]}}